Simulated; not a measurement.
{"formula": "Ba2Zn4Sn3Bi", "space_group": "P-4m2", "property": "electric field gradients and quadrupole couplings", "method": {"name": "r²SCAN", "program": "dft", "known_error": "In our tests on 74 crystals, 83 quadrupole couplings of various elements lay typically 10% from the measured ones, and within 25% four times in five, though small ones can be far off."}, "notes": ["The gradients are for atoms at rest. Vzz is the tensor's principal value of largest size. A coupling is the size of eQVzz/h, for the isotope's tabulated quadrupole moment Q (Stone, IAEA, INDC(NDS)-0833, 2021, and for Bi arXiv:2503.19488). A site's number counts its element's sites in the structure's order. The gradients are calculated with harder PAW data than usual, which can change the gradients at elements other than Bi by about a tenth.", "Spin–orbit coupling is left out, which can move the gradients at and beside Sn and Bi. In our tests it moved some heavy elements' by next to nothing, and Bi's in Bi₂Se₃ by over half.", "The remaining notes are on the crystal's structure and ground state.", "r²SCAN puts grey tin, the reference for Sn, about 0.1 eV per atom too far below white tin, the metal (against the real difference in Mehl et al., arXiv:2010.07168). So a metal's formation energy can be about 0.1 eV too high for each Sn atom, as our fit to measured intermetallics also finds, with a wide scatter. That changes its energy above the hull only where elemental Sn is a competing phase."], "caution": "Some of these results are doubtful; see the notes after them.", "values": {"sites": {"Ba": {"Vzz_1e21_V_per_m2": 3.25, "asymmetry": 0.45, "isotope": "137Ba", "quadrupole_coupling_size_MHz": 18.6, "highest_NQR_line_MHz": 9.58}, "Zn1": {"Vzz_1e21_V_per_m2": -1.93, "asymmetry": 0.0, "isotope": "67Zn", "quadrupole_coupling_size_MHz": 5.71, "highest_NQR_line_MHz": 1.71}, "Zn2": {"Vzz_1e21_V_per_m2": -2.03, "asymmetry": 0.0, "isotope": "67Zn", "quadrupole_coupling_size_MHz": 5.99, "highest_NQR_line_MHz": 1.8}, "Zn3": {"Vzz_1e21_V_per_m2": -3.43, "asymmetry": 0.73, "isotope": "67Zn", "quadrupole_coupling_size_MHz": 10.1, "highest_NQR_line_MHz": 2.79}, "Sn1": {"Vzz_1e21_V_per_m2": -22.2, "asymmetry": 0.0}, "Sn2": {"Vzz_1e21_V_per_m2": null}, "Bi": {"Vzz_1e21_V_per_m2": -56.1, "asymmetry": 0.0, "Vzz_axis": "along c", "isotope": "209Bi", "quadrupole_coupling_size_MHz": 573, "highest_NQR_line_MHz": 95.4}}}, "structure": {"cell": {"a": 4.871, "c": 11.118}, "sites": [["Ba", "2g", 0, 0.5, 0.2379], ["Zn", "1a", 0, 0, 0], ["Zn", "1b", 0.5, 0.5, 0], ["Zn", "2g", 0, 0.5, 0.6367], ["Sn", "1c", 0.5, 0.5, 0.5], ["Sn", "2g", 0, 0.5, 0.8753], ["Bi", "1d", 0, 0, 0.5]], "relaxed_in": "r²SCAN", "starting_structure": "a calculated one from the Alexandria database"}, "ground_state": {"method": "r²SCAN", "program": "dft", "energy_above_hull_meV_per_atom": 17, "magnetic_order": "none"}, "notes_on_the_results": {"notes": ["In 10²¹ V/m², Vzz comes out as −0.17 (asymmetry 0.40) at Sn2. That isn't given as a value, since it changes much with the k-points.", "By Löwdin's projections, Bi's p orbital along the axis of Vzz holds 1.41 electrons, and the two across it 1.15 each on average. These counts move charge from anions to cations, so they compare only between sites with like neighbours, and to about 0.03 electron. In our tests such counts followed large changes of a gradient, but not always those of about 10%.", "At Ba, Zn1, Zn2, Zn3 and Sn1, a coarser mesh of k-points may change the gradient by up to a quarter, or by 0.04 × 10²¹ V/m² where it is small."]}, "run_times": {"this_property": ["r²SCAN single point with electric field gradients (10 atoms, 1,440 k-points, 800 eV cutoff): 84 s on 16 vCPUs (AMD EPYC).", "r²SCAN single point with electric field gradients (10 atoms, 648 k-points, 800 eV cutoff): 2.7 min on 4 vCPUs (AMD EPYC).", "r²SCAN single point (10 atoms, 384 k-points): 45 s on 4 vCPUs (AMD EPYC).", "Together these used 36 vCPU-minutes."]}}